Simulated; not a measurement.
{"material": "amorphous Hf₆₅Zr₃₅ oxynitride with 39% N", "nominal_atomic_percent": {"Hf": 24.31, "N": 24.41, "O": 38.18, "Zr": 13.09}, "how_its_cells_were_made": "The learned potential PET-MAD-S 1.6 cooled 6 melts of about 98 atoms (starting temperature 4400 to 4500 K) at 98 to 290 K/ps, with its pressure corrected to DFT's, to 45% of their starting temperature, and then to 300 K in a few ps. VASP, in r²SCAN+rVV10 without spin, then relaxed each glass's atoms and volume at 0 K. Springs kept the hot anions from pairing. So fast a quench leaves more disorder than a real glass has, and the composition may really crystallise or unmix.", "cell": "Number 3 of 6. One cell's values scatter about the glass's.", "atoms_in_the_cell": {"Hf": 24, "N": 24, "O": 38, "Zr": 13}, "structure": {"method": "A learned potential's quench, last relaxed in r²SCAN+rVV10 by our DFT code.", "cubic_cell_side_angstrom": 10.718, "positions_angstrom": {"Hf": [[6.17, 3.48, 3.6], [9.97, 9.25, 8.69], [9.42, 1.15, 10.69], [1.27, 6.44, 9.18], [6.99, 8.65, 7.04], [8.37, 0.77, 5.72], [6.56, 3.72, 0.4], [3.34, 3.6, 8.71], [1.25, 2.76, 0.49], [8.65, 9.63, 2.8], [9.08, 2.26, 3.09], [6.21, 6.36, 9.43], [3.55, 1.55, 6.11], [4.4, 9.46, 8.87], [4.2, 9.11, 1.63], [3.84, 6.57, 7.2], [3.11, 2.83, 3.27], [1.02, 0.15, 3.18], [2.4, 9.32, 6.27], [0.53, 3.39, 5.94], [9.34, 6.65, 0.33], [0.72, 4.89, 3.23], [4.22, 1.36, 0.49], [8.96, 6.24, 7.82]], "N": [[0.3, 10.64, 9.91], [4.7, 2.25, 4.56], [8.01, 7.85, 8.91], [10.45, 1.9, 1.63], [7.23, 1.59, 4.11], [4.52, 7.18, 2.33], [10.61, 2.52, 9.49], [7.43, 4.88, 8.27], [2.28, 9.27, 2.33], [2.13, 2.67, 7.21], [7.84, 2.48, 9.97], [1.0, 9.2, 4.74], [9.66, 0.41, 4.1], [10.53, 9.51, 1.96], [0.03, 7.95, 10.11], [2.14, 6.4, 2.98], [5.35, 7.76, 7.95], [9.93, 3.73, 4.21], [7.51, 5.7, 0.32], [5.06, 2.78, 9.89], [1.98, 4.04, 1.88], [9.1, 7.98, 3.86], [5.57, 0.09, 10.28], [8.1, 7.02, 6.14]], "O": [[6.98, 5.74, 3.27], [2.02, 4.07, 4.63], [3.27, 9.86, 10.61], [10.0, 4.59, 6.97], [8.05, 0.2, 1.22], [2.44, 7.16, 0.03], [7.63, 3.36, 2.13], [10.65, 7.48, 7.5], [5.08, 5.39, 0.31], [4.88, 2.54, 7.36], [3.95, 10.37, 5.32], [1.97, 1.5, 4.54], [4.34, 4.55, 3.17], [5.61, 8.11, 10.66], [5.97, 10.31, 7.82], [5.14, 2.71, 1.77], [0.68, 10.04, 7.32], [6.94, 9.96, 5.33], [2.18, 4.61, 10.11], [3.3, 7.64, 5.55], [3.17, 0.07, 7.73], [2.39, 1.47, 1.77], [10.16, 1.85, 6.84], [8.87, 9.72, 6.84], [10.23, 6.08, 2.0], [7.56, 2.17, 7.17], [2.59, 1.91, 9.85], [8.2, 8.18, 1.14], [10.15, 5.48, 9.51], [4.79, 5.12, 8.38], [7.25, 4.22, 5.21], [2.27, 5.43, 7.71], [4.57, 0.25, 2.3], [2.7, 8.15, 8.1], [8.42, 10.55, 9.32], [4.83, 5.45, 5.79], [6.35, 9.15, 2.59], [0.02, 6.36, 4.73]], "Zr": [[6.31, 1.5, 8.84], [6.13, 4.15, 6.84], [8.64, 5.84, 4.51], [1.28, 9.26, 0.37], [1.09, 1.14, 8.32], [3.2, 5.67, 1.18], [9.05, 3.21, 8.34], [0.69, 7.88, 3.12], [6.52, 6.98, 1.82], [3.86, 6.34, 4.04], [5.63, 0.23, 4.03], [7.2, 9.55, 10.6], [10.01, 8.41, 5.65]]}}, "density": {"method": "The volume that VASP's r²SCAN+rVV10 gave after the learned potential's quench.", "known_error": "It was 4% from the measured density (root mean square) in 45 oxide glasses and dense films.", "g_per_cm3": 8.65}, "thermal_conductivity": {"method": "Calculated by the harmonic theory of Allen and Feldman, in r²SCAN+rVV10 without spin, by our plane-wave PAW DFT code. That relaxed the cell's atoms again at its volume, to 0.003 eV/Å, and found its force constants by perturbation theory, at 500 eV and Γ. They were interpolated to 4×4×4 wavevectors, with the long-ranged forces of the Born charges. A mode's diffusivity sums its couplings to the others by the heat flux, and we gave that sum's delta function a Gaussian's standard deviation of 1.2 meV, which is four spacings of the lower half of the modes. The modes have Bose–Einstein statistics, and the structure is frozen at every temperature. Anharmonicity, the long free paths of sound waves, any electrons' heat and a film's interfaces are left out.", "known_error": "It usually reads low, and it failed its check on films. For about 55 bulk oxide glasses at room temperature, it gave a median 0.8 of the measured value, and 0.65 to 1.1 for eight in ten. About a quarter of those were measured as diffusivities, which we multiplied by our own heat capacities. For 19 oxide and nitride films the median was 0.8 too, but that range was 0.5 to 1.6, and it predicted the changes between one laboratory's films no better than assuming none. In–Zn and In–Ga–Zn oxides read 0.45 to 0.75, and no oxide of Hf or Zr could be checked. Other temperatures are nearly unchecked, and the cold values can be much lower still, as Si₃N₄'s was at 100 K.", "at_300_k_w_per_m_k": 0.905, "along_x_y_and_z_at_300_k_w_per_m_k": [0.9, 0.894, 0.921], "by_temperature_w_per_m_k": {"100 K": 0.43, "150 K": 0.602, "200 K": 0.736, "250 K": 0.834, "300 K": 0.905, "400 K": 0.993, "500 K": 1.04, "600 K": 1.07}}, "dielectric_response": {"method": "Perturbation theory in r²SCAN+rVV10 by our DFT code, on a shifted 2×2×2 mesh, with the ions' part from the harmonic modes at Γ. One soft mode can dominate that part in a cell.", "known_error": "These weren't themselves checked against measurements. In 356 oxide cells both constants were a median 2% above those of a method in VASP, whose static constant erred by about 25% against measured oxides. That one was 1.6 to 1.8 times too high for five of nine films with much La or Zr, and only 0.4 to 0.6 of the four highest measured constants, those of Nb₂O₅, SrTa₂O₆, LaLuO₃ and a bismuth borate.", "electronic_dielectric_constant": 5.95, "static_dielectric_constant": 25.5, "mean_born_charges_e": {"Hf": 4.99, "N": -3.36, "O": -2.71, "Zr": 4.92}}, "notes_on_the_results": {"remarks": ["2 of the 6 melts showed Bragg peaks at first, and ended amorphous only when cooled again, faster."]}, "run_times": ["r²SCAN+rVV10 relaxation, perturbation theory with a field and Allen–Feldman sums in our DFT code (99 atoms): 787 s on 16 vCPUs (AMD EPYC)."]}